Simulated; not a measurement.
{"formula": "Rb2CaYbBi2", "space_group": "P-4m2", "property": "effective masses", "method": {"name": "r²SCAN+rVV10 without spin–orbit coupling or phonons, as the bare bands' conductivity masses, averaged over each edge's carriers at 300 K", "program": "The DFT code and BoltzTraP2 26.3.1"}, "notes": ["A carrier's mass is the harmonic mean over directions.", "The distance to the next band is the least at one k-point, among the states within 0.1 eV of the edge.", "Spin–orbit coupling on its heavy atoms can change the masses markedly.", "Values are capped at 50 mₑ. A heavier mass is only rough, and the interpolation's noise can make it far too light.", "Coordinates of k are in the reciprocal axes of the conventional cell.", "The remaining notes are on the crystal's structure and ground state.", "r²SCAN binds trivalent Yb too weakly, by about 0.6 eV for each Yb atom beyond its usual error, and divalent YbCl₂ by 0.4, in our tests against measurement.", "r²SCAN puts ytterbium's filled 4f states too high, so the real gap may be much wider than r²SCAN's.", "With spin–orbit coupling a gap in r²SCAN+rVV10 is usually too narrow, so it needn't be nearer the real one than the gap without."], "caution": "Some of these results are doubtful; see the notes after them.", "values": {"electron_mass_mₑ": 0.42, "electron_masses_by_direction_mₑ": {"in the ab plane": 0.37, "along c": 0.56}, "electron_density_of_states_mass_mₑ": 0.48, "effective_density_of_conduction_states_at_300_K_per_cm3": 8.3e+18, "conduction_bottom_at": "Γ", "distance_to_the_next_conduction_band_eV": 0.75, "hole_mass_mₑ": "over 50", "hole_masses_by_direction_mₑ": {"in the ab plane": "over 50", "along c": "over 50"}, "hole_density_of_states_mass_mₑ": "over 50", "valence_top_at": "near k = (0.26, 0.26, 0.37)", "distance_to_the_next_valence_band_eV": 0.0}, "structure": {"cell": {"a": 5.388, "c": 8.619}, "sites": [["Rb", "2g", 0, 0.5, 0.3636], ["Ca", "1a", 0, 0, 0], ["Yb", "1b", 0.5, 0.5, 0], ["Bi", "2g", 0, 0.5, 0.799]], "relaxed_in": "r²SCAN+rVV10", "starting_structure": "a calculated one from the Open Quantum Materials Database"}, "ground_state": {"method": "r²SCAN+rVV10", "program": "dft", "energy_above_hull_meV_per_atom": 1, "magnetic_order": "none"}, "notes_on_the_results": {"notes": ["Holes, whose edge lies at a point near k = (0.26, 0.26, 0.37): 260 mₑ in the ab plane and 920 along c, with a harmonic mean of 340. Their density-of-states mass, with all bands and valleys, is 85 mₑ. At the edge's own wavevector, the next band lies 0.02 eV lower. Among the states within 0.1 eV of the edge, that vertical distance falls to zero.", "The gap of these bands, 0.12 eV, is well under HSE06's, 1.30, so their edges may be other states than the real ones, or have other shapes.", "r²SCAN+rVV10 puts ytterbium's filled 4f states too high, so the holes here may be theirs where a real crystal's aren't.", "The remaining notes are on the crystal's structure and ground state.", "Spin–orbit coupling takes the ground state's density of states at the Fermi level from 0.00 to 2.65 per eV per atom."], "on_the_method": {"known_error": "We have no test on bands as narrow as its holes', whose masses depend strongly on the functional, and whose real carriers often hop as small polarons."}}, "run_times": {"this_property": ["r²SCAN+rVV10 single point with band energies, 5 runs (6 atoms, 96 k-points): from 12 s (bands at 1 k-point) to 61 s (bands at 85 k-points) on 4 vCPUs (Intel Xeon), summing to 2.6 min.", "r²SCAN+rVV10 single point with band energies, 2 runs (6 atoms, 96 k-points, bands at 320 k-points): 15 to 32 s each on 16 vCPUs (Intel Xeon).", "BoltzTraP2, band interpolation and Boltzmann transport (6 atoms, 9 bands, 239 irreducible k-points): 8 s on 4 vCPUs (AMD EPYC).", "Together these used 23 vCPU-minutes."]}}